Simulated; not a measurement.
{"formula": "MoSeS", "space_group": "P-3m1", "property": "Seebeck coefficient against doping and temperature", "of": {"carriers": "holes"}, "method": {"name": "Boltzmann equation at a constant relaxation time, on HSE06's bands with spin–orbit coupling, as our own script fitted them to its levels and r²SCAN's", "program": "The DFT code and BoltzTraP2 26.3.1", "known_error": "In our tests on 16 doped crystals with gaps under 1 eV in r²SCAN, it missed 66 measured coefficients by 20 μV/K in the median, and nine in ten by under 70. Our checks add no k-points between the lines that a note describes, so a value can occasionally be off by several times what they show, above all where many bands cross near an edge, as in a supercell."}, "notes": ["Each mass is that of one parabolic band with as many holes and the same conductivity or Seebeck coefficient.", "While one sign of carrier conducts, the coefficient depends on how the relaxation time changes with energy, and not on its length. The second set of values has scattering in proportion to the density of states, which in doped crystals missed measurements by more, nearly always falling short, and sometimes had the wrong sign.", "The highest power factor is sought among the dopings of 10¹⁷ to 10²¹ per cm³ that give the coefficient the carriers' own sign, and leave the Fermi level within 0.5 eV of the gap.", "Doping only moves the Fermi level in the static crystal's bands, which is crude at 10²¹ per cm³. Phonon drag and polarons are left out, and whether the crystal can be so doped or so heated isn't calculated."], "caution": "Some of these results are doubtful; see the notes after them.", "values": {"net_doping_per_cm3": [1e+18, 1e+19, 1e+20, 1e+21], "seebeck_coefficient_microvolt_per_K": {"300 K": [486, 291, 118, 17], "600 K": [570, 372, 181, 39], "900 K": [599, 415, 220, 66]}, "seebeck_coefficient_with_scattering_by_density_of_states_microvolt_per_K": {"300 K": [436, 243, 92, 13], "600 K": [538, 342, 163, 18], "900 K": [589, 394, 204, 25]}, "seebeck_coefficient_by_axis_microvolt_per_K": {"a": {"300 K": [493, 298, 125, 17], "600 K": [577, 380, 187, 39], "900 K": [607, 421, 225, 65]}, "c": {"300 K": [442, 244, 47, null], "600 K": [490, 292, 87, null], "900 K": [468, 319, 116, null]}}, "conductivity_over_relaxation_time_1e18_per_ohm_m_s": {"300 K": [0.03, 0.3, 2.8, 23], "600 K": [0.027, 0.27, 2.6, 23], "900 K": [0.027, 0.26, 2.6, 23]}, "conductivity_over_relaxation_time_by_axis_1e18_per_ohm_m_s": {"a": {"300 K": [0.038, 0.38, 3.8, 35], "600 K": [0.038, 0.38, 3.7, 35], "900 K": [0.038, 0.37, 3.7, 35]}, "c": {"300 K": [0.013, 0.12, 0.75, null], "600 K": [0.0071, 0.069, 0.48, null], "900 K": [0.0047, 0.044, 0.33, null]}}, "undoped_seebeck_coefficient_microvolt_per_K": {"600 K": -225, "900 K": -134}, "undoped_seebeck_coefficient_with_scattering_by_density_of_states_microvolt_per_K": {"600 K": 788, "900 K": 584}, "undoped_seebeck_coefficient_by_axis_microvolt_per_K": {"a": {"600 K": -118, "900 K": -44}, "c": {"600 K": -773, "900 K": -663}}, "undoped_conductivity_over_relaxation_time_1e18_per_ohm_m_s": {"600 K": 4.4e-05, "900 K": 0.0047}, "undoped_conductivity_over_relaxation_time_by_axis_1e18_per_ohm_m_s": {"a": {"600 K": 5.5e-05, "900 K": 0.006}, "c": {"600 K": 2.1e-05, "900 K": 0.002}}, "undoped_carriers_of_each_sign_per_cm3": {"600 K": 710000000000000.0, "900 K": 8.4e+16}, "fermi_level_below_the_valence_band_top_eV": {"300 K": [-0.08, -0.02, 0.07, 0.44], "600 K": [-0.22, -0.1, 0.04, 0.43], "900 K": [-0.37, -0.19, 0.01, 0.42]}, "conductivity_mass_in_electron_masses": {"300 K": [0.94, 0.95, 1.0, 1.2], "600 K": [1.0, 1.0, 1.1, 1.2], "900 K": [1.1, 1.1, 1.1, 1.2]}, "seebeck_mass_in_electron_masses": {"300 K": [0.94, 0.95, 0.95, 0.56], "600 K": [0.9, 0.9, 0.88, 0.65], "900 K": [0.84, 0.84, 0.82, 0.75]}, "highest_power_factor_over_relaxation_time_1e10_W_per_m_K2_s": {"300 K": 4.0, "600 K": 8.8, "900 K": 14}, "doping_at_that_power_factor_per_cm3": {"300 K": 7e+19, "600 K": 1e+20, "900 K": 2e+20}, "seebeck_coefficient_at_that_power_factor_microvolt_per_K": {"300 K": 143, "600 K": 160, "900 K": 162}, "gap_of_these_bands_eV": 1.29}, "structure": {"cell": {"a": 3.241, "c": 12.871}, "sites": [["Mo", "2c", 0, 0, 0.2375], ["Se", "2d", "1/3", "2/3", 0.3688], ["S", "2d", "1/3", "2/3", 0.1193]], "relaxed_in": "r²SCAN+rVV10", "starting_structure": "a calculated one from the Materials Project"}, "ground_state": {"method": "r²SCAN+rVV10", "program": "dft", "energy_above_hull_meV_per_atom": 16, "magnetic_order": "none"}, "notes_on_the_results": {"notes": ["The bands are r²SCAN's, corrected by a fit to HSE06's own levels at 44 k-points. Near the edges the fit misses a point that is left out of it by about 7 meV, on average.", "The bands have a gap of 1.29 eV, against a gap of 0.88 eV in r²SCAN with spin–orbit coupling.", "The sums count the calculated bands' states within 1.2 eV of the band edges, with BoltzTraP2's limit on the Fermi function's argument (fd._FD_XMAX) set to 60. For the second set, our script finds the mean squared velocity at each energy in bins of 0.005 meV, on up to eight randomly shifted k-meshes.", "BoltzTraP2 interpolated the bands from 466 k-points that symmetry leaves distinct, and misses further points near the edges by about 1 meV. The crystal's lattice planes lie up to 12.9 Å apart, so each k-point near a band edge was put on a line of 12 across the zone, at right angles to those planes. As a check, the sums were repeated with lines of half as many, and with a Fourier series that is smoother from one line to the next, each time with other random shifts. That changes the given tables of Seebeck coefficients and conductivities by 3% or less, with a coefficient's size taken as at least 86 μV/K and at most 500. The values along an axis are null wherever it conducts under 2% as well as the best, since the fit's errors of a few meV can exceed the bands' own dispersion along it.", "The undoped crystal's own electrons and holes change the coefficient by 10 μV/K or more up to 10¹⁸ per cm³ at 900 K, and the second set's often at heavier doping and lower temperature too. Those values hang on the gap, and on giving electrons and holes the same relaxation time.", "The undoped values hang on the gap, and the coefficient above all on the assumption that electrons and holes have the same relaxation time. At 600 and 900 K the two sets disagree even in its sign, so the bands alone don't settle it. At 600 and 900 K they hold only for a perfect crystal, since a real one's defects can outnumber so few carriers. At 300 K so few carriers cross the gap that they aren't given.", "The values without an axis are for grains of all orientations side by side. It can conduct under 5% as well along c as it does at best, so the coefficient there is of little use, and a few carriers of the other sign can set it.", "The remaining notes are on the crystal's structure and ground state.", "At its size, the gap in r²SCAN+rVV10 is typically 20 to 40% too narrow, by our tests, and can be under half the real one."]}, "run_times": {"this_property": ["r²SCAN single point, 2 runs (6 atoms): 4 s (98 k-points) and 16 s (432 k-points) on 4 vCPUs.", "r²SCAN single point with band energies, 3 runs (6 atoms, 225 k-points): from 3 s (bands at 21 k-points) to 8 s (bands at 31 k-points) on 4 vCPUs, summing to 19 s.", "r²SCAN+SOC single point with band energies, 4 runs (6 atoms, 225 k-points): from 10 s (bands at 50 k-points) to 26 s (bands at 155 k-points) on 16 vCPUs, summing to 84 s.", "r²SCAN+SOC single point with band energies, 2 runs (6 atoms, 225 k-points): 14 s (bands at 14 k-points) and 15 s (bands at 15 k-points) on 4 vCPUs (AMD EPYC).", "Gaussian-process model of a hybrid's correction to the bands, 3 runs: 1 to 2 s each on 4 vCPUs (AMD EPYC), summing to 5 s.", "HSE06+SOC single point with band energies, 2 runs (6 atoms, 72 k-points, light settings): 72 s (bands at 12 k-points) and 73 s (bands at 18 k-points) on 16 vCPUs (AMD EPYC).", "BoltzTraP2, band interpolation and Boltzmann transport, 3 runs (6 atoms, 6 bands): from 19 s (247 irreducible k-points) to 22 s (466 irreducible k-points) on 4 vCPUs (AMD EPYC), summing to 63 s.", "Together these used 70 vCPU-minutes."]}}